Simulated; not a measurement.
{"formula": "CaCuIn5", "space_group": "P4/mmm", "property": "Bader charges", "method": {"name": "r²SCAN, with Bader's analysis of the density", "program": "our DFT code", "known_error": "In our tests on over 100 crystals, our DFT code's and VASP's mean charges of an element differed by 0.01 e in the median, and by about 0.3 e at most, in perchlorates, where our DFT code's match a calculation with all the electrons."}, "notes": ["Sites are numbered by element in the order of the structure's list, and are given only where an element's atoms differ by 0.05 e or more.", "A Bader charge is not an oxidation state: in a salt it's usually smaller, and in an alloy it also counts how the atoms share the space.", "Our own script averages the atoms' charges, and gives any maximum of the density on a bond between two like atoms of a non-metal or metalloid to those atoms.", "Electrons between the atoms, as in an electride, count as an atom's unless the density has a maximum there."], "values": {"mean_charges_e": {"Ca": 1.29, "Cu": -0.39, "In": -0.18}, "charges_of_unlike_sites_e": {"In1": -0.42, "In2": -0.12}, "mean_basin_volumes_Å3": {"Ca": 14.2, "Cu": 16.9, "In": 26.8}}, "structure": {"cell": {"a": 4.685, "c": 7.524}, "sites": [["Ca", "1a", 0, 0, 0], ["Cu", "1b", 0, 0, 0.5], ["In", "1c", 0.5, 0.5, 0], ["In", "4i", 0, 0.5, 0.3008]], "relaxed_in": "r²SCAN", "starting_structure": "a calculated one from the Alexandria database"}, "ground_state": {"method": "r²SCAN", "program": "our DFT code", "energy_above_hull_meV_per_atom": 34, "magnetic_order": "none"}, "run_times": {"this_property": ["Our DFT code, r²SCAN single point with Bader charges (7 atoms, 512 k-points): 19 s on 4 vCPUs (AMD EPYC)."]}}